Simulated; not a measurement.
{"formula": "Ca3NiAg", "space_group": "P2_1/m", "property": "magnetic ground state among collinear orders", "method": {"name": "r²SCAN", "program": "dft", "known_error": "On metals of V to Ni other than oxides and halides in our tests, it told rightly whether a magnet has a net moment or is an antiferromagnet in 82 of 96, made strong magnets' net moments 14% too large on average, and gave moments to 13 of 22 that have no magnetic order. Its competing phases and elements may have used one too. Put on one zero, their energies agreed within 0.13 meV per atom in nine of ten, but about one magnetic run in fifty ended in another state."}, "notes": ["The moments are spins alone, and a site's is that within a sphere whose radius is about 0.4 of its atom's shortest bond.", "Plain r²SCAN's moments in the antiferromagnetic metals that we tested were about right where the measured ones are large, but 1 to 2 μB too high where those are about 2 μB or less. Plain r²SCAN also gives moments, small or large, to many metals that have no magnetic order."], "caution": "Some of these results are doubtful; see the notes after them.", "structure": {"cell": {"a": 8.08, "b": 4.16, "c": 8.536, "beta": 110.14}, "sites": [["Ca", "2e", 0.0815, 0.25, 0.2382], ["Ca", "2e", 0.3021, 0.25, 0.9165], ["Ca", "2e", 0.6592, 0.25, 0.4154], ["Ni", "2e", 0.0411, 0.25, 0.5581], ["Ag", "2e", 0.6409, 0.25, 0.8022]], "relaxed_in": "r²SCAN", "starting_structure": "a calculated one from the Alexandria database"}, "values": {"magnetic_order": "antiferromagnetic", "kind_of_order_is_decided_in_this_method": false, "net_moment_μB_per_formula_unit": 0.0, "site_moments_μB": {"Ni": [0.26, -0.26]}, "list_of_orders": [{"order": "the ground state's order (spins opposed in all of the Ni–Ni pairs at 8.07 Å)", "energy_meV_per_magnetic_atom": -1.1}, {"order": "spins opposed in half of the Ni–Ni pairs at 8.07 Å", "energy_meV_per_magnetic_atom": -0.6}, {"order": "parallel spins", "energy_meV_per_magnetic_atom": 0}, {"order": "no moments", "energy_meV_per_magnetic_atom": 5.3}]}, "ground_state": {"method": "r²SCAN", "program": "dft", "energy_above_hull_meV_per_atom": 27}, "notes_on_the_results": {"notes": ["By their coarse meshes of k-points, the list's energies can be several meV off.", "The magnetic order is undecided, since the lowest states are too close to rank with confidence. The values are for one of them. Spins are parallel out to 6.32 Å, and opposed in all of the Ni–Ni pairs at 8.08 Å and in none at 8.32 Å. The spins form alternating (1 0 −1) layers, 6.8 Å apart. DFT often gives a metal weak moments that the real one lacks, so this one's may not be real.", "This is the lowest state found from 11 collinear starts. The list's distances and energies, per Ni, are from rougher runs with fewer k-points, on the structure relaxed from parallel spins. With the full k-points, and relaxed only where that promised a gain, this state lies 1.1 meV per Ni below parallel spins. Relaxing this order promised next to no gain, so its structure is the one to which the parallel start relaxed."]}}